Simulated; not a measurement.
{"formula": "ScZr4Zn", "space_group": "P4/mmm", "property": "plasma frequency and Fermi velocity", "method": {"name": "r²SCAN", "program": "The DFT code and BoltzTraP2 26.3.1", "known_error": "In our tests on 28 metals, its plasma frequencies missed the measured ones by 13% in the median and were mostly too high, most of all in the magnets Fe and FeSn, at 1.7 and 2.6 times the measured."}, "notes": ["BoltzTraP2 interpolated the bands from 162 irreducible k-points. The sums over the Fermi surface are at 300 K, without spin–orbit coupling. The plasma frequency is Drude's, unscreened. All electrons are taken to have one mean free path λ, which isn't calculated. Correlations that make electrons heavier are left out.", "These are the figures of the magnetic order that is given, and can change much with that order."], "caution": "The crystal's structure or ground state is in some doubt; see the notes after the results.", "values": {"plasma_frequency_eV": 3.3, "rms_fermi_velocity_1e5_m_per_s": 2.98, "resistivity_times_mean_free_path_1e-16_ohm_m2": 14.5, "lowest_plasma_frequency_eV": 2.52, "highest_plasma_frequency_eV": 3.63, "resistivity_times_mean_free_path_along_best_axis_1e-16_ohm_m2": 12.1, "resistivity_times_mean_free_path_along_worst_axis_1e-16_ohm_m2": 24.2}, "structure": {"cell": {"a": 3.248, "c": 12.559}, "sites": [["Sc", "1a", 0, 0, 0], ["Zr", "2g", 0, 0, 0.3586], ["Zr", "2h", 0.5, 0.5, 0.1852], ["Zn", "1d", 0.5, 0.5, 0.5]], "relaxed_in": "r²SCAN", "starting_structure": "a calculated one from the Alexandria database"}, "ground_state": {"method": "r²SCAN", "program": "dft", "energy_above_hull_meV_per_atom": 72, "magnetic_order": "antiferromagnetic", "kind_of_order_is_decided_in_this_method": false}, "notes_on_the_results": {"notes": ["The plasma frequency is 3.63 eV in the ab plane and 2.52 along c, with a root mean square of 3.30. On their own k-mesh, these sums have 1.04 states per eV and atom at the Fermi level.", "The resistivity times λ is 12.1 × 10⁻¹⁶ Ω m² in the ab plane and 24.2 along c, with a harmonic mean of 14.5.", "The remaining notes are on the crystal's structure and ground state.", "The magnetic order is undecided, since the lowest states are too close to rank with confidence. DFT often gives a metal weak moments that the real one lacks, so this one's may not be real."]}, "run_times": {"this_property": ["r²SCAN single point with band energies, 3 runs (6 atoms, 676 k-points, spin-polarised): from 22 s (bands at 72 k-points) to 27 s (bands at 320 k-points) on 16 vCPUs (AMD EPYC), summing to 71 s.", "BoltzTraP2, band interpolation and Boltzmann transport, 2 runs (6 atoms, 16 bands): 6 s (72 irreducible k-points) and 6 s (162 irreducible k-points) on 4 vCPUs (AMD EPYC).", "Together these used 20 vCPU-minutes."]}}